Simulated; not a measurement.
{"formula": "Ba6As2SeS", "space_group": "P2_1/c", "property": "effective masses", "method": {"name": "r²SCAN+rVV10 without spin–orbit coupling or phonons, as the bare bands' conductivity masses, averaged over each edge's carriers at 300 K", "program": "The DFT code and BoltzTraP2 26.3.1"}, "notes": ["A carrier's mass is the harmonic mean over directions.", "The distance to the next band is the least at one k-point, among the states within 0.1 eV of the edge.", "The moments are held in their order, which a real crystal may have lost at 300 K. Another order, even of nearly the same energy, can halve or double a heavy mass.", "The remaining notes are on the crystal's structure and ground state.", "r²SCAN+rVV10 can choose the wrong magnetic order, or give one to a crystal that really has none."], "caution": "Some of these results are doubtful; see the notes after them.", "structure": {"cell": {"a": 7.647, "b": 8.791, "c": 13.792, "beta": 122.96}, "sites": [["Ba", "4e", 0.0996, 0.0493, 0.2543], ["Ba", "4e", 0.2563, 0.6832, 0.0816], ["Ba", "4e", 0.4136, 0.1892, 0.0792], ["As", "4e", 0.3135, 0.113, 0.7523], ["Se", "2a", 0, 0, 0], ["S", "2d", 0.5, 0, 0.5]], "relaxed_in": "r²SCAN+rVV10", "starting_structure": "a calculated one from the Alexandria database"}, "values": {"electron_mass_mₑ": 4.6, "electron_masses_by_direction_mₑ": {"at 15° from c": 2.8, "at 15° from the normal to the bc plane": 6.8, "along b": 7.1}, "electron_density_of_states_mass_mₑ": 3.8, "effective_density_of_conduction_states_at_300_K_per_cm3": 1.8e+20, "distance_to_the_next_conduction_band_of_its_spin_eV": 0.0, "hole_mass_mₑ": 1.5, "hole_masses_by_direction_mₑ": {"along b": 1.1, "at 10° from a": 1.4, "at 10° from the normal to the ab plane": 2.4}, "hole_density_of_states_mass_mₑ": 1.3, "effective_density_of_valence_states_at_300_K_per_cm3": 3.9e+19, "distance_to_the_next_valence_band_of_its_spin_eV": 0.03}, "ground_state": {"method": "r²SCAN+rVV10", "program": "dft", "energy_above_hull_meV_per_atom": 90, "magnetic_order": "antiferromagnetic"}, "notes_on_the_results": {"notes": ["The gap of these bands, 0.21 eV, is well under HSE06's, 0.41, so their edges may be other states than the real ones, or have other shapes.", "The magnetic cell is twice as large as the crystal's primitive cell. That folds the bands, so the next band can be the same one, brought from another wavevector.", "The remaining notes are on the crystal's structure and ground state.", "In r²SCAN+rVV10, a gap as narrow as this crystal's is often half the real one, or less."], "on_the_method": {"known_error": "We have no test on magnets or on bands as narrow as its electrons', whose masses depend strongly on the functional, and whose real carriers often hop as small polarons."}}, "run_times": {"this_property": ["r²SCAN+rVV10 single point with band energies, 5 runs (40 atoms, 72 k-points, spin-polarised): from 2.0 min (bands at 14 k-points) to 17 min (bands at 320 k-points) on 16 vCPUs (Intel Xeon), summing to 51 min.", "BoltzTraP2, band interpolation and Boltzmann transport (40 atoms, 28 bands, 314 irreducible k-points): 4 s on 4 vCPUs (AMD EPYC).", "Together these used 14 vCPU-hours."]}}